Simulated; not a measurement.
{"formula": "Ba(ClO4)2·3H2O", "space_group": "P6_3/m", "property": "refractive index and optical absorption", "method": {"name": "r²SCAN by independent particles, moved to HSE06's gap, without excitons, local fields, phonons or spin–orbit coupling", "program": "dft", "known_error": "In our tests on 54 crystals with direct gaps over 1.2 eV, it missed the refractive index measured below the gap by 3% on average, while Abbe numbers were about a quarter too high, and absorption near the edge was often only half the measured."}, "notes": ["The onsets share the error of HSE06's gap. In our tests on 19 crystals other than halides to which it gave over 6 eV, HSE06 missed the measured gap, mostly an edge of absorption, by 0.65 eV on average, and was usually too narrow.", "The remaining notes are on the crystal's structure and ground state.", "The gap in r²SCAN is typically 20 to 30% too narrow, by our tests."], "structure": {"cell": {"a": 7.257, "c": 9.651}, "sites": [["Ba", "2b", 0, 0, 0], ["H", "6h", 0.0427, 0.3108, 0.25], ["H", "6h", 0.3991, 0.2004, 0.25], ["Cl", "4f", "1/3", "2/3", 0.0329], ["O", "4f", "1/3", "2/3", 0.6167], ["O", "6h", 0.2541, 0.0831, 0.25], ["O", "12i", 0.1762, 0.718, 0.0833]], "relaxed_in": "r²SCAN", "starting_structure": "a measured one from the Crystallography Open Database"}, "values": {"refractive_index_at_long_wavelengths": 1.58, "electronic_permittivity": 2.5, "refractive_index_at_589_nm": 1.59, "birefringence_at_long_wavelengths": 0.001, "birefringence_at_589_nm": 0.001, "abbe_number": 77, "onset_of_direct_absorption_at_1_per_μm_eV": 8.51, "onset_above_band_gap_eV": 0.8, "onset_of_direct_absorption_at_10_per_μm_eV": 8.82, "direct_absorption_at_589_nm_per_μm": 0, "efficiency_of_an_ideal_solar_cell_0.5_μm_thick_by_direct_absorption_percent": 0.0}, "measured": ["Measured: refractive index 1.533.", "Measured: refractive index 1.533 (hexagonal, single value)."], "ground_state": {"method": "r²SCAN", "program": "dft", "energy_above_hull_meV_per_atom": 47, "magnetic_order": "none"}, "notes_on_the_results": {"notes": ["Every transition is moved up by 1.27 eV, which makes the least direct gap 7.76 eV, as in HSE06. The band gap in HSE06 is 7.71 eV, and without phonons nothing is absorbed between the two.", "The transition across r²SCAN's least direct gap, at Γ, is forbidden or nearly so: its Kane energy 2|p|²/m is under 0.01 eV. The first transition at that point whose mean Kane energy is 1 eV or more lies 0.73 eV higher.", "Direct absorption that is under 1 per μm, but can still matter in a thick piece, begins at the least direct gap of 7.76 eV.", "Some polarisation reaches 1 per μm at 8.48 eV, and at 8.63 eV all of them do, a spread of 0.16 eV. By axis, it is first reached at 8.63 eV across c and 8.48 eV along c.", "Up to 15 eV, the mean ε₂, smoothed, has peaks of 3.0 at 9.9 eV, 2.9 at 11.0 eV and 2.9 at 12.2 eV."]}, "run_times": {"this_property": ["HSE06 single point with band energies (40 atoms, 18 k-points, bands at 2 k-points): 33 s on 16 vCPUs (AMD EPYC).", "r²SCAN single point with independent-particle optics, 2 runs (40 atoms, 48 k-points): 24 s (1 k-point for the optics, 83 empty bands) and 19 min (119 empty bands) on 4 vCPUs (AMD EPYC).", "Together these used 85 vCPU-minutes."]}}